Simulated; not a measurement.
{"property": "XPS core-level shifts at a defect", "host": "rock-salt MgO", "formula": "MgO", "space_group": "Fm-3m", "defect": "F on a site of O next to Li on a site of Mg", "symbol": "F_O–Li_Mg(0)", "charge": 0, "series": ["Core-level shifts of F in rock-salt MgO", "Core-level shifts of Li in rock-salt MgO", "Core-level shifts of the host's atoms around a guest on a site of O next to Li on a site of Mg in rock-salt MgO"], "method": "Every value is calculated by DFT, and not measured, in the plane-wave PAW program VASP 6.6.1. The cell has 160 sites, on a lattice from r²SCAN in our DFT code, with one mean-value k-point, a cutoff of 410 eV and the PAW files F, Li_GW, Mg_GW and O. The start is the lowest state of this charge in an earlier search of many sites, shapes and spins, in r²SCAN and HSE06. Its relaxation is in the meta-GGA r²SCAN, as a closed shell. That state's bonds, charges and core levels are used to choose at most three atoms, within 5.5 Å of the defect. On that structure, r²SCAN, the screened hybrid HSE06 and the GGA PBEsol give each one's binding energy as the difference of two total energies (ΔSCF), without and with a whole core hole. Its electron leaves the cell, the valence electrons relax, and the atoms and the other core electrons are held. The hole has no spin, and there is no spin–orbit coupling. Such an energy holds a constant of the PAW file, so only its shift is given, from a reference in the same supercell. Our own code aligns each cell with the perfect one by its far atoms' core levels, and takes out the potential of a charged defect's images, as Kumagai and Oba's point charges (Phys. Rev. B 89, 195205) in the crystal's calculated static permittivity. Bader charges are from critic2, with the smooth valence density summed in the whole density's basins, so they can differ from all-electron ones. The warm-ups start from neutral atoms' density, which in a charged cell draws a harmless warning from VASP's mixer (BRMIX).", "definitions": "A positive shift is to a higher binding energy. It's that between two peaks of one sample, with one Fermi level, in the limit of few defects. A defect that moves the Fermi level also moves all the peaks together, which isn't counted. A charged defect's own potential is counted, with no screening by free carriers or by a nearby defect of the other sign. The initial-state part is from the Kohn–Sham core level in the ground state, and the screening part is the rest, which is negative where the electrons screen the hole better than at the reference. The final state is the one that an SCF with a closed shell reached, and there are no satellites, widths or intensities. Few atoms lie beside a dilute defect, so a shift doesn't show that its peak could be seen. A small v is a vacancy.", "lab_check": "This method missed its lab check, whose mark was a mean miss of 25%. On 36 shifts of a host's atom with one or two known bonds changed, r²SCAN's mean miss was 0.63 eV, or 56% of the measured shifts' mean size (59% in HSE06 and 52% in PBEsol). Of the 34 that were measured at 0.3 eV or more, it gave 33 the right sign and 1 almost no shift, but it gave the smaller shift of Si–H in silicon the wrong sign. All are lines of O, C, Si, Ge or As, so no metal's line was checked, and none was measured at a lone defect in a bulk crystal. They are of the same bond at a surface, at an interface or in a film, where its strain, screening and charge differ. Our shift was too large in 13 of the 14 where our defect was charged (mostly O–H), and too small in 15 of the 22 where it was neutral. On 6 shifts between two forms of a guest, mostly in heavily doped or implanted samples, r²SCAN's mean miss was 2.55 eV (89%), with every sign right. Most of that miss is from two shifts in SiO₂ between forms of opposite charge, which it made about 2.5 times too large.", "known_error": "In our tests in r²SCAN, a cell about twice as large moved 35 shifts at 16 charged defects by a mean 0.02 eV (1.5% of their mean size) and at most 0.08, and 12 shifts at 6 neutral ones by a mean 0.04 eV (6%) and at most 0.15, at a deep defect in silicon. A cutoff of 600 eV with harder PAW files for the light elements moved 20 shifts by a mean 0.01 eV (0.7%). Like atoms' core levels in the perfect cells differ by up to 0.04 eV, and mostly by under 0.01, so a shift of under 0.1 eV means little. Searching 61 defects again, with three times the random moves, found a lower state at 7 of their 183 stable charges (4%).", "lines": [{"line": "F 1s", "atom": "F1", "which": "the defect's own F", "neighbours_in_r²SCAN": "5 Mg at 2.12 to 2.19 Å and 1 Li at 2.34 Å", "Bader_charge_in_r²SCAN_e": -0.93, "against": "the line of F_O(+1) in the same crystal", "shift_eV": {"r²SCAN": -0.69, "HSE06": -0.68, "PBEsol": -0.66}, "agreement_between_methods": "The three methods agree on the sign. They span 0.03 eV, or 4% of their mean size.", "parts_in_r²SCAN_eV": {"initial_state": -0.74, "screening": 0.05}, "alignment_and_images_included_in_r²SCAN_eV": -0.43, "reference_sites_in_r²SCAN": [{"neighbours": "6 Mg at 2.21 Å", "Bader_charge_e": -0.94}]}, {"line": "Li 1s", "atom": "Li2", "which": "the defect's own Li", "neighbours_in_r²SCAN": "5 O at 2.00 to 2.16 Å and 1 F at 2.34 Å", "Bader_charge_in_r²SCAN_e": 0.86, "against": "the line of Li_Mg(-1) in the same crystal", "shift_eV": {"r²SCAN": 0.62, "HSE06": 0.62, "PBEsol": 0.62}, "agreement_between_methods": "The three methods agree on the sign. They span 0.00 eV, or 0% of their mean size.", "parts_in_r²SCAN_eV": {"initial_state": 0.61, "screening": 0.01}, "alignment_and_images_included_in_r²SCAN_eV": 0.37, "reference_sites_in_r²SCAN": [{"neighbours": "6 O at 2.16 Å", "Bader_charge_e": 0.86}]}, {"line": "O 1s", "atom": "O3", "which": "the O whose bonds the defect changes most, or one of several such, which is on or near a site of its own, 2.0 Å from the nearest part of the defect", "neighbours_in_r²SCAN": "1 Li at 2.00 Å and 5 Mg at 2.04 to 2.08 Å", "Bader_charge_in_r²SCAN_e": -1.66, "against": "the line of O in the perfect crystal", "shift_eV": {"r²SCAN": -0.33, "HSE06": -0.33, "PBEsol": -0.31}, "agreement_between_methods": "The three methods agree on the sign. They span 0.02 eV, or 6% of their mean size.", "parts_in_r²SCAN_eV": {"initial_state": -0.37, "screening": 0.04}, "alignment_and_images_included_in_r²SCAN_eV": -0.05, "reference_sites_in_r²SCAN": [{"neighbours": "6 Mg at 2.10 Å", "Bader_charge_e": -1.67}]}], "structure_in_r²SCAN": {"shape": "One F lies on a 6-fold site of O, with 5 Mg at 2.12 to 2.19 Å and 1 Li at 2.34 Å. One Li lies on a 6-fold site of Mg, with 5 O at 2.00 to 2.16 Å and 1 F at 2.34 Å. Those two atoms are 2.34 Å apart.", "largest_force_eV_per_Å": 0.02, "triplet_above_the_closed_shell_at_this_structure_and_k_point_eV": 6.12, "nearest_and_most_shifted_atoms": {"columns": "atom, x, y and z (Å from the defect's middle), Bader charge (e), and initial-state shift (eV; F 1s, Li 1s, Mg 2p and O 1s) from its own site in the perfect crystal, or for one of the defect's own atoms from its reference", "rows": ["F1 1.170 0.001 0.002 -0.93 -0.74", "Li2 -1.170 -0.001 -0.002 +0.86 +0.61", "O3 -3.165 0.002 0.002 -1.66 -0.37", "Mg4 3.287 0.002 0.002 +1.67 +0.33", "O5 -0.988 0.002 -2.143 -1.66 -0.31", "O6 -0.988 -2.144 0.001 -1.66 -0.31", "O7 -0.988 2.148 0.001 -1.66 -0.31", "O8 -0.987 0.001 2.147 -1.66 -0.31", "Mg9 1.063 0.001 2.186 +1.67 +0.31", "Mg10 1.064 0.001 -2.182 +1.67 +0.32", "Mg11 1.063 -2.184 0.002 +1.67 +0.31", "Mg12 1.064 2.188 0.001 +1.67 +0.31", "Mg13 -3.086 0.002 -2.076 +1.67 -0.09", "Mg14 -3.085 -2.076 0.002 +1.67 -0.08", "Mg15 -3.083 0.002 2.078 +1.67 -0.09", "Mg16 -3.086 2.079 0.002 +1.67 -0.09"]}, "references": {"F_O(+1)": "One F lies on a 6-fold site of O, with 6 Mg at 2.21 Å.", "Li_Mg(-1)": "One Li lies on a 6-fold site of Mg, with 6 O at 2.16 Å."}, "primitive_cell_Å": ["2.1019 -2.1019 0.0000", "-2.1019 0.0000 -2.1019", "2.1019 2.1019 0.0000"], "supercell_matrix": [[1, 4, 5], [-1, -2, 3], [3, -2, -1]], "nearest_image_Å": 12.6}, "run_times": ["r²SCAN relaxation in VASP, with core levels and a triplet's single point, 3 runs (160 atoms): 283 to 625 s each on 16 vCPUs (AMD EPYC, Intel Xeon).", "r²SCAN relaxation of the perfect cell in VASP, with core levels and Bader charges (160 atoms): 262 s on 16 vCPUs (AMD EPYC).", "r²SCAN single point in VASP, and its Bader charges in critic2, 4 runs (160 atoms): 197 to 332 s each on 16 vCPUs (AMD EPYC, Intel Xeon).", "r²SCAN single points without a core hole and with each, in VASP, from a semilocal warm-up, 4 runs (160 atoms): 268 to 1,645 s each on 16 vCPUs (AMD EPYC).", "HSE06 single point without a core hole, in VASP, from a semilocal warm-up, 4 runs (160 atoms): 462 to 622 s each on 16 vCPUs (AMD EPYC).", "HSE06 single point with a core hole, in VASP, from a semilocal warm-up, 6 runs (160 atoms): 518 to 1,449 s each on 16 vCPUs (AMD EPYC, Intel Xeon).", "PBEsol single points without a core hole and with each, in VASP, from a semilocal warm-up, 4 runs (160 atoms): 106 to 356 s each on 16 vCPUs (AMD EPYC).", "PBEsol single point without a core hole, in VASP, from a semilocal warm-up (160 atoms): 59 s on 16 vCPUs (AMD EPYC)."]}